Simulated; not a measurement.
{"formula": "MnSn2(BO3)2", "space_group": "C2/m", "property": "phonon spectrum", "method": {"name": "harmonic phonons by finite displacements in r²SCAN+U+rVV10", "program": "The DFT code for the forces and phonopy 4.13 for the interpolation, with our own scripts for the force constants and sums", "known_error": "In our tests of r²SCAN on magnetic insulators, mostly with a U, the highest optical frequency at Γ, without any longitudinal shift, was typically 1% from the measured one and at worst 35% (17 crystals), and the entropy, which lacks the spins' part, up to 22% too low (4)."}, "notes": ["The force constants are from frozen waves at 8 distinct wavevectors, on a superlattice that is at least 10 Å across.", "Its magnetic state has less symmetry than its space group, as has any distortion that comes with it, which can split modes, and where it makes two kinds of one named point, the softer is listed.", "The LO–TO splitting is from Born charges and ε∞ found by perturbation theory with PBEsol+U, on the crystal as relaxed in PBEsol+U, with a U of 3.9 eV on Mn, so the longitudinal modes and the highest frequency are less sure than the rest.", "The optical frequencies at Γ are without the shift of the longitudinal modes.", "The sums over the modes are given whether or not the crystal survives to each temperature, and leave out anharmonicity, thermal expansion and the spins' part.", "An instability between the calculated wavevectors could be missed, as could a weak one to a uniform strain.", "The Debye temperature is that of a Debye spectrum with the same mean frequency, and can lie far from the usual one, which rests on the sound waves.", "Wavevectors q are in the reciprocal axes of the conventional cell.", "The values leave out spin–orbit coupling.", "The remaining notes are on the crystal's structure and ground state.", "In our tests on oxides of divalent Mn or Ni, the gap in r²SCAN with a U was mostly too narrow, by up to 1.8 eV.", "r²SCAN+U+rVV10 can choose the wrong magnetic order, or give one to a crystal that really has none."], "caution": "Some of these results are doubtful; see the notes after them.", "values": {"has_imaginary_modes": false, "highest_frequency_cm-1": 1389, "optical_frequencies_at_gamma_cm-1": [79, 79, 118, 150, 156, 168, 194, 194, 217, 235, 255, 294, 294, 303, 309, 322, 367, 373, 520, 547, 646, 665, 697, 748, 908, 914, 1149, 1184, 1279, 1295], "highest_longitudinal_frequency_at_gamma_cm-1": 1389, "frequencies_at_zone_boundary_cm-1": {"q = (0, 0, 1/2)": [30, 35, 53, 61, 78, 122, 150, 158, 185, 194, 197, 217, 257, 260, 284, 291, 301, 320, 335, 376, 396, 521, 545, 650, 664, 713, 752, 910, 914, 1156, 1175, 1278, 1355], "q = (1/2, 1/2, 1/2)": [44, 64, 75, 85, 95, 123, 132, 181, 203, 212, 221, 228, 239, 274, 282, 298, 304, 313, 352, 369, 382, 538, 542, 657, 659, 699, 752, 908, 913, 1164, 1186, 1276, 1331], "q = (1/2, 1/2, 0)": [53, 60, 65, 77, 95, 120, 134, 182, 197, 198, 219, 223, 226, 277, 292, 303, 305, 312, 369, 371, 380, 536, 545, 658, 659, 698, 748, 906, 912, 1157, 1196, 1277, 1325], "q = (1, 0, 1/2)": [56, 75, 78, 80, 88, 143, 144, 159, 161, 196, 202, 242, 265, 275, 289, 290, 293, 331, 339, 360, 396, 524, 556, 661, 676, 695, 755, 911, 913, 1150, 1162, 1303, 1320], "q = (1, 0, 0)": [64, 72, 74, 77, 84, 142, 147, 153, 161, 178, 191, 246, 264, 271, 287, 298, 300, 336, 349, 375, 403, 522, 558, 661, 673, 702, 748, 909, 911, 1142, 1171, 1304, 1325]}, "dispersion_cm-1": {"(ζ, 0, 0)": {"ζ = 0": [0, 0, 0, 79, 79, 118, 151, 161, 168, 194, 199, 217, 249, 255, 294, 294, 309, 322, 367, 373, 410, 520, 547, 646, 670, 706, 748, 908, 913, 1149, 1184, 1279, 1351], "ζ = 1/2*": [35, 51, 75, 78, 82, 126, 138, 162, 173, 181, 198, 229, 251, 272, 292, 298, 300, 328, 363, 374, 398, 520, 553, 655, 670, 704, 749, 907, 914, 1145, 1178, 1287, 1342], "ζ = 1": [64, 72, 74, 77, 84, 142, 147, 153, 161, 178, 191, 246, 264, 271, 287, 298, 300, 336, 349, 375, 403, 522, 558, 661, 673, 702, 748, 909, 911, 1142, 1171, 1304, 1325]}, "(0, ζ, 0)": {"ζ = 0": [0, 0, 0, 79, 79, 129, 151, 156, 168, 194, 213, 217, 235, 277, 294, 294, 303, 309, 367, 369, 373, 533, 547, 646, 665, 697, 748, 908, 913, 1149, 1223, 1279, 1295], "ζ = 1/2*": [44, 53, 62, 67, 91, 127, 132, 184, 198, 204, 212, 230, 237, 281, 293, 296, 307, 330, 341, 361, 384, 532, 546, 660, 661, 697, 748, 907, 910, 1156, 1204, 1288, 1306], "ζ = 1": [64, 72, 74, 77, 84, 142, 147, 153, 161, 178, 191, 246, 264, 271, 287, 298, 300, 336, 349, 375, 403, 522, 558, 661, 673, 702, 748, 909, 911, 1142, 1171, 1304, 1325]}, "(0, 0, ζ)": {"ζ = 0": [0, 0, 0, 79, 79, 118, 151, 157, 168, 194, 195, 217, 250, 255, 294, 294, 309, 322, 330, 373, 401, 520, 547, 646, 667, 715, 748, 909, 913, 1149, 1184, 1279, 1353], "ζ = 1/4*": [18, 22, 37, 71, 79, 120, 150, 158, 176, 194, 196, 217, 253, 257, 290, 293, 305, 321, 333, 375, 399, 520, 546, 648, 666, 714, 750, 909, 914, 1152, 1180, 1278, 1354], "ζ = 1/2": [30, 35, 53, 61, 78, 122, 150, 158, 185, 194, 197, 217, 257, 260, 284, 291, 301, 320, 335, 376, 396, 521, 545, 650, 664, 713, 752, 910, 914, 1156, 1175, 1278, 1355]}}, "density_of_states": {"bin_width_cm-1": 100, "percent_of_modes": [15, 14, 20, 14, 0, 6, 8, 4, 0, 6, 0, 6, 3, 3]}, "mean_frequency_cm-1": 456, "mean_frequency_by_element_cm-1": {"Mn": 188, "Sn": 117, "B": 877, "O": 473}, "debye_temperature_of_the_mean_frequency_K": 875, "widest_gap_cm-1": 226, "branch_groups": [{"branches": 5, "range_cm-1": [0, 98], "kinetic_energy_percent": {"Sn": 78, "O": 13}}, {"branches": 16, "range_cm-1": [118, 412], "kinetic_energy_percent": {"O": 63, "Mn": 17, "Sn": 13}}, {"branches": 2, "range_cm-1": [520, 558], "kinetic_energy_percent": {"O": 94}}, {"branches": 2, "range_cm-1": [645, 676], "kinetic_energy_percent": {"O": 90}}, {"branches": 1, "range_cm-1": [695, 728], "kinetic_energy_percent": {"B": 73, "O": 26}}, {"branches": 1, "range_cm-1": [748, 757], "kinetic_energy_percent": {"B": 79, "O": 21}}, {"branches": 2, "range_cm-1": [906, 916], "kinetic_energy_percent": {"O": 99}}, {"branches": 2, "range_cm-1": [1142, 1223], "kinetic_energy_percent": {"B": 72, "O": 28}}, {"branches": 2, "range_cm-1": [1273, 1389], "kinetic_energy_percent": {"B": 75, "O": 25}}], "zero_point_energy_meV_per_atom": 84.8, "vibrational_free_energy_meV_per_atom": {"50 K": 84, "100 K": 82, "200 K": 71, "298 K": 54, "600 K": -33, "1000 K": -200}, "vibrational_entropy_J_per_K_mol_atoms": {"50 K": 2.4, "100 K": 6.4, "200 K": 14.1, "298 K": 20.4, "600 K": 34.1, "1000 K": 45.7}, "isochoric_heat_capacity_J_per_K_mol_atoms": {"50 K": 3.8, "100 K": 8.3, "200 K": 14.0, "298 K": 17.1, "600 K": 21.7, "1000 K": 23.6}, "isochoric_specific_heat_at_298_K_J_per_g_K": 0.46, "mean_on_site_force_constant_N_per_m": {"Mn": 136, "Sn": 157, "B": 591, "O": 296}, "rms_displacement_along_one_axis_at_298_K_Å": null, "rms_displacement_along_one_axis_at_0_K_Å": null, "rms_displacement_by_axis_at_298_K_Å": null}, "structure": {"cell": {"a": 8.235, "b": 5.677, "c": 6.223, "beta": 96.29}, "sites": [["Mn", "2a", 0, 0, 0], ["Sn", "4i", 0.2966, 0, 0.6755], ["B", "4i", 0.4001, 0, 0.156], ["O", "4i", 0.2617, 0, 0.0133], ["O", "8j", -0.0186, 0.2952, 0.2271]], "relaxed_in": "r²SCAN+U+rVV10 (U = 1.7 eV on Mn)", "starting_structure": "a calculated one from the Alexandria database"}, "ground_state": {"method": "r²SCAN+U+rVV10", "program": "dft", "energy_above_hull_meV_per_atom": 156, "magnetic_order": "antiferromagnetic"}, "notes_on_the_results": {"notes": ["No mode is imaginary at the wavevectors that were calculated. Between them the interpolation dips to 8i cm⁻¹ in a few modes, which is probably its own error.", "The zone's boundary is listed only where a wave doubles the cell. The softest mode there has 50% of its kinetic energy on Sn, 28% on O and 15% on Mn, and moves the atoms mostly along b.", "The displacements are unsettled and may be far off, and the sums at 50 to 200 K are less sure than the rest, since they rest on the longest waves, which the interpolation makes too soft.", "The forces are those of its calculated antiferromagnetic order at 0 K.", "The dispersion's lines are in the reciprocal axes of the conventional cell, and run from Γ up to the wave that doubles the primitive cell. A point with * is interpolated, which is least sure for the lowest branches, and can make a real mode imaginary. At ζ = 0 the longitudinal modes have their shift for that direction. The moments make some equivalent directions unlike. Each line is only one of those, and its indices don't say which. Here the interpolation may well make the lowest modes too soft.", "The remaining notes are on the crystal's structure and ground state.", "The crystal's relaxation moved far from the starting structure."]}, "run_times": {"this_property": ["r²SCAN+U+rVV10 single point, 163 runs (spin-polarised): from 16 s (22 atoms, 96 k-points) to 62 s (44 atoms, 48 k-points) on 16 vCPUs, summing to 94 min.", "PBEsol+U single point (22 atoms, 40 k-points, spin-polarised): 15 s on 4 vCPUs (Intel Xeon).", "PBEsol+U relaxation, 2 runs (22 atoms, spin-polarised): 18 s (40 k-points, 10 steps) and 22 s (140 k-points, 2 steps) on 16 vCPUs (AMD EPYC).", "PBEsol+U single point with band energies, 3 runs (22 atoms, 140 k-points, spin-polarised): from 21 s (bands at 38 k-points) to 34 s (bands at 151 k-points) on 16 vCPUs, summing to 80 s.", "PBEsol+U DFPT permittivity and Born charges with their ground state (22 atoms, 60 k-points, further k-points of its own for the field's response, spin-polarised): 86 s on 16 vCPUs (AMD EPYC).", "phonopy, phonon spectrum and thermal properties from given force constants (11 atoms): 6 s on 4 vCPUs (AMD EPYC).", "phonopy, phonon density of states from given force constants (11 atoms): 3 s on 4 vCPUs (AMD EPYC).", "phonopy, phonon dispersion from given force constants (11 atoms): 2 s on 4 vCPUs (AMD EPYC).", "Together these used 26 vCPU-hours."]}}